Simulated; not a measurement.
{"formula": "LiCuP3O9", "space_group": "P2_12_12_1", "property": "band gap", "method": {"name": "HSE06, without phonons or spin–orbit coupling", "program": "dft", "known_error": "In our tests on nine magnetic oxides of copper, HSE06's gap was always wider than the measured one, by 1.4 eV on average."}, "notes": ["Excitations within a partly filled d shell can absorb light far below this gap.", "Coordinates of k are in the reciprocal axes of the conventional cell.", "The remaining notes are on the crystal's structure and ground state.", "r²SCAN can choose the wrong magnetic order, or give one to a crystal that really has none."], "caution": "The crystal's structure or ground state is in some doubt; see the notes after the results.", "values": {"band_gap_eV": 4.52, "gap_type": "direct", "valence_top_at": "Γ", "conduction_bottom_at": "Γ", "least_direct_gap_eV": 4.52, "sizes_of_the_largest_moments_within_atomic_spheres_μB": {"Cu": 0.81}}, "structure": {"cell": {"a": 8.189, "b": 8.613, "c": 8.74}, "sites": [["Li", "4a", 0.1208, 0.0853, 0.112], ["Cu", "4a", 0.0968, 0.8623, 0.3842], ["P", "4a", 0.0449, 0.6856, 0.0496], ["P", "4a", 0.0682, 0.0593, 0.7344], ["P", "4a", 0.2231, 0.5737, 0.563], ["O", "4a", 0.0313, 0.1998, 0.6184], ["O", "4a", 0.0616, 0.0855, 0.3501], ["O", "4a", 0.0865, 0.8426, 0.1052], ["O", "4a", 0.111, 0.523, 0.7026], ["O", "4a", 0.1198, 0.6388, 0.4368], ["O", "4a", 0.1286, 0.9239, 0.6465], ["O", "4a", 0.1387, 0.3279, 0.1192], ["O", "4a", 0.1668, 0.1201, 0.866], ["O", "4a", 0.2099, 0.5906, 0.0106]], "relaxed_in": "r²SCAN", "starting_structure": "a measured one from the Crystallography Open Database"}, "ground_state": {"method": "r²SCAN", "program": "dft", "energy_above_hull_meV_per_atom": 0, "band_gap_eV": 1.57, "magnetic_order": "antiferromagnetic", "kind_of_order_is_decided_in_this_method": false}, "notes_on_the_results": {"notes": ["The valence bands are as high at the zone-boundary point k = (0, 0.5, 0), to within 0.01 eV.", "The remaining notes are on the crystal's structure and ground state.", "The magnetic order is undecided, since the lowest states are too close to rank with confidence.", "The gap depends on the order: in r²SCAN and on the same k-points, another state, with a net moment of 1.0 μB per formula unit, has a gap that is 0.09 eV narrower."]}, "run_times": {"this_property": ["HSE06 single point with band energies (56 atoms, 3×3×3 k-mesh, bands at 8 k-points, spin-polarised): 2.6 min on 32 vCPUs (AMD EPYC)."]}}